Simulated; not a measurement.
{"formula": "Nb6GaSb", "space_group": "Pm-3", "property": "orbital make-up of the electronic states", "method": {"name": "r²SCAN, with Löwdin's projections of the states", "program": "our DFT code", "known_error": "In our tests on 61 crystals, our DFT code and VASP agreed within 0.05 eV on a centre and 1 point on a share nine times in ten, but another choice of orbitals often changes a share by 10 to 60% of itself, and typically moves a centre by 0.1 eV, or by 0.3 for an early metal's d and 0.7 for a metal's p."}, "notes": ["Our DFT code projects the states on free atoms' orbitals, made orthogonal by Löwdin's method, and our own script averages over energy, so counts and shares are approximate.", "A shell's centre is the mean energy of the middle 80% of its filled states, over all its element's atoms, and its marks are the means around their 10% and 90% points. Its count includes its share of the bonds, so a formally empty shell has one too.", "Energies are from the Fermi level, and states are counted down to −17 eV. A shell may have gaps between its marks, so its centre is a mean and needn't be a level. Weight in a distant band can pull a mark far out, and the centre too.", "Densities of states are of both spins, and are converged to about 5%, except beside narrow peaks and in dips. Those at the Fermi level are averaged over about 0.1 eV, so beside a steep edge they take in its tail.", "The rest of the states lies in shells that aren't named, such as most elements' outer s, or in no orbital, as between the atoms. Most metals' empty p shells aren't projected on, so their neighbours' counts and shares take in part of that weight.", "These states are calculated without spin–orbit coupling, which would split Sb 5p."], "caution": "The crystal's structure or ground state is in some doubt; see the notes after the results.", "values": {"filled_shells": {"Nb 4d": {"electrons_per_atom": 4.3, "centre_eV": -1.8, "lower_mark_eV": -4.3, "upper_mark_eV": -0.3}, "Ga 4s": {"electrons_per_atom": 1.0, "centre_eV": -6.9, "lower_mark_eV": -7.4, "upper_mark_eV": -4.1}, "Ga 4p": {"electrons_per_atom": 2.4, "centre_eV": -2.41, "lower_mark_eV": -4.2, "upper_mark_eV": -0.6}, "Sb 5s": {"electrons_per_atom": 1.3, "centre_eV": -10.68, "lower_mark_eV": -11.0, "upper_mark_eV": -7.7}, "Sb 5p": {"electrons_per_atom": 3.3, "centre_eV": -4.22, "lower_mark_eV": -5.2, "upper_mark_eV": -1.5}}, "states_at_the_fermi_level_per_eV_per_atom": 1.2, "mean_states_per_eV_per_atom_in_ranges_from_the_fermi_level": {"−1.5 to 0 eV": 1.03, "−0.3 to 0 eV": 1.4, "0 to 0.3 eV": 0.85, "0 to 1.5 eV": 0.49}, "shares_at_the_fermi_level_percent": {"Nb 4d": 85, "Ga 4p": 5, "Sb 5p": 2, "the rest": 8}, "states_at_the_fermi_level_per_eV_per_atom_of_its_element": {"Nb 4d": 1.35, "Ga 4s": 0.034, "Ga 4p": 0.46, "Sb 5s": 0.029, "Sb 5p": 0.2}}, "structure": {"cell": {"a": 5.228}, "sites": [["Nb", "6f", 0.2487, 0, 0.5], ["Ga", "1a", 0, 0, 0], ["Sb", "1b", 0.5, 0.5, 0.5]], "relaxed_in": "r²SCAN", "starting_structure": "a calculated one from the Materials Project"}, "ground_state": {"method": "r²SCAN", "program": "our DFT code", "energy_above_hull_meV_per_atom": 43, "magnetic_order": "ferromagnetic", "kind_of_order_is_decided_in_this_method": false}, "notes_on_the_results": {"notes": ["Within 1.5 eV of the Fermi level the density of states, per eV and atom and averaged over about 0.1 eV, is highest (1.47) at −0.60 eV. It stays above half of that from −0.83 to +0.23 eV. Within 1.5 eV of the Fermi level it is lowest (0.27) at +0.45 eV.", "The remaining notes are on the crystal's structure and ground state.", "The magnetic order is undecided, since the lowest states are too close to rank with confidence. DFT often gives a metal weak moments that the real one lacks, so this one's may not be real."]}, "run_times": {"this_property": ["Our DFT code, r²SCAN single point with density of states, 2 runs (8 atoms, 13×13×13 k-mesh for the density of states, spin-polarised): 20 s (7×7×7 k-mesh) and 32 s (10×10×10 k-mesh) on 16 vCPUs (AMD EPYC)."]}}